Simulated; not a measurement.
{"subject": "a clean grain boundary", "material": "Rh (fcc)", "boundary": "Σ11 (441)/(-2-25)[1-10] asymmetric tilt boundary", "method": "Plane-wave PAW DFT in our DFT code, at 0 K, without vibrations or spin–orbit coupling. The cell is a periodic bicrystal of 81 atoms, with two equivalent boundaries about 14 Å apart. r²SCAN relaxed its atoms (to 0.01 eV/Å, from a shaken start in place of the program's test for saddles) and its third vector, with the other two held at r²SCAN's bulk lattice. The boundary's energy is the bicrystal's excess over the perfect crystal, on the same k-points in the plane. The work of separation is the energy to part one boundary into two faces in the same repeat, so it has no plastic work and no larger reconstruction. The faces are as the cut leaves them, and may keep part of the boundary. r²SCAN relaxed the faces on a coarser mesh, and their energy is on the bicrystal's. The values in PBEsol and RPBE are single points on r²SCAN's structures, scaled evenly to each method's own bulk volume. The bicrystal's mesh has 88 k-points, a Gaussian smearing of 0.15 eV is extrapolated to none, and the smooth cutoff's middle is 450 eV in r²SCAN, 450 eV in PBEsol and 450 eV in RPBE. The search for lower electronic states was on for these energies.", "search": "Potentials only proposed the structures. 10,151 trials, many with annealing, varied the grains' slide and the boundary's number of atoms, in repeats of up to 2 coincidence cells. Most ran on the learned potential NEP89, and the learned potential PET-MAD ranked the best. The first two searches, which were independent, ended on the same energy. r²SCAN relaxed 4 candidates, and this is the lowest that ended soundly, or the simplest within 0.003 J/m² plus 0.7% of it. The cut is the weakest that the potential found among 61 flat and wavy ones, with the two weakest compared in r²SCAN.", "lab_check": "This sort missed its lab check, of clean boundaries in metals. The median of three of our higher-energy boundaries stood for a polycrystal. The energies were measured hot, and ours are at 0 K. Works of separation are unchecked.", "our_tests": "These are of samples from all our crystals. Of 62 boundaries searched again, about three times as long and from other seeds, 4 fell by 3 to 5% in energy and no other by over 1%. In 30, grains 1.7 times as thick changed the energy by 1.3% on average (at most 6.5%), and the excess volume by 0.03 Å (10% of its mean). Relaxing 13 again, with no symmetry and the program's own tolerances and test for saddles, left 12 within 0.5%, while one grain of the other transformed. On six, VASP's r²SCAN was within 3% of our DFT code's in the work of separation, and in the energy within 4%, or 0.003 J/m² for a twin of 0.02.", "doubts": ["Some of these results are doubtful; see the notes after them."], "geometry": {"disorientation_deg": 50.5, "lower_grain's_directions": {"x": "[1-10]", "y": "[11-8]"}, "r²SCAN_lattice_constants_A": [3.801, 3.801, 3.801], "in_series": ["the misorientation of the (113) twin, on other planes through [1-10], at 54.7° (the plane's inclination to (113))"]}, "boundary_energy_J_m2": {"r²SCAN": 1.182, "PBEsol": 1.301, "RPBE": 1.061}, "work_of_separation_J_m2": {"r²SCAN": 4.11, "PBEsol": 4.45, "RPBE": 3.23}, "agreement": "The methods agree on the sign of the boundary's energy, and span 20% of r²SCAN's value. The methods agree on the sign of the work of separation, and span 30% of r²SCAN's value.", "r²SCAN_form": {"about": "A bond joins atoms within 3.24 Å. An atom is disturbed if its nearest shells, of twelve or more atoms, lie, as a root mean square, over a tenth of the shortest bond from their places in either grain. A hole's radius is the distance from its middle to the nearest nucleus. Counts are for one boundary.", "excess_volume_A3_per_A2": 0.22, "repeat_in_coincidence_cells": 1, "repeat's_area_A2": 41.5, "the_boundary's_plane_is": "no mirror or glide plane", "disturbed_atoms_per_nm2": 33.7, "net_bonds_missing_per_nm2": 16.9, "bonds_cut_in_separation_per_nm2": 48.2, "shortest_distances_A": {"bicrystal": {"Rh–Rh": 2.38}, "bulk": {"Rh–Rh": 2.69}}, "roomiest_hole's_radius_A": {"bicrystal": 2.05, "bulk": 1.9}}, "r²SCAN_sites": {"about": "The 12 most disturbed of the boundary's unlike sites, and then the bulk's.", "columns": ["element", "height_over_the_boundary_A", "in_each_repeat", "bonds", "shortest_bond_A", "mean_bond_A", "voronoi_volume_A3", "bader_charge_e"], "rows": [["Rh", 0.0, 1, 11, 2.54, 2.66, 13.9, -0.02], ["Rh", 0.96, 1, 12, 2.69, 2.76, 15.0, -0.02], ["Rh", -1.49, 1, 12, 2.67, 2.75, 14.8, 0.0], ["Rh", -2.38, 1, 10, 2.38, 2.63, 13.8, -0.03], ["Rh", -1.31, 1, 11, 2.63, 2.67, 14.1, -0.02], ["Rh", -0.17, 1, 9, 2.38, 2.67, 15.3, 0.03], ["Rh", -0.3, 1, 11, 2.51, 2.68, 14.2, 0.0], ["Rh", 0.92, 1, 11, 2.63, 2.69, 14.6, 0.0], ["Rh", 2.02, 1, 11, 2.54, 2.61, 13.1, -0.02], ["Rh", 2.21, 1, 11, 2.51, 2.68, 14.2, 0.01], ["Rh", 2.44, 1, 11, 2.61, 2.73, 15.2, 0.01], ["Rh", -0.81, 1, 11, 2.62, 2.7, 14.7, 0.0], ["Rh", "bulk", null, 12, 2.69, 2.69, 13.7, 0.0]]}, "r²SCAN_other_forms": [{"repeat_in_coincidence_cells": 1, "boundary_energy_J_m2": 1.19, "excess_volume_A3_per_A2": 0.24}], "r²SCAN_structure": {"about": "The relaxed bicrystal, in Cartesian Å. One boundary lies at z = 13.62, and the other at about -1.", "cell": [[2.687, 0.0, 0.0], [0.0, 15.438, 0.0], [1.344, 4.375, 27.235]], "atoms": ["Rh 1.34 10.45 0.05", "Rh 2.69 0.99 0.44", "Rh 1.34 6.73 0.94", "Rh 2.69 12.66 1.09", "Rh 1.34 3.05 1.51", "Rh 2.69 8.89 1.75", "Rh 1.34 14.75 2.07", "Rh 2.69 5.13 2.53", "Rh 1.34 11.01 2.72", "Rh 2.69 1.41 3.12", "Rh 1.34 7.25 3.47", "Rh 2.69 13.11 3.74", "Rh 1.34 3.50 4.17", "Rh 2.69 9.37 4.40", "Rh 1.34 15.20 4.74", "Rh 2.69 5.61 5.16", "Rh 1.34 11.48 5.39", "Rh 2.69 1.85 5.77", "Rh 1.34 7.72 6.09", "Rh 2.69 13.59 6.40", "Rh 1.34 3.96 6.79", "Rh 2.69 9.83 7.02", "Rh 1.34 15.67 7.44", "Rh 2.69 6.07 7.78", "Rh 1.34 11.94 8.01", "Rh 2.69 2.33 8.43", "Rh 1.34 8.18 8.71", "Rh 2.69 14.03 9.06", "Rh 1.34 4.43 9.46", "Rh 2.69 10.31 9.64", "Rh 1.34 16.12 10.11", "Rh 2.69 6.54 10.43", "Rh 1.34 12.39 10.67", "Rh 2.69 2.78 11.09", "Rh 1.34 8.71 11.24", "Rh 2.69 14.45 11.74", "Rh 1.34 4.98 12.13", "Rh 2.69 10.74 12.31", "Rh 1.34 16.48 12.81", "Rh 1.34 12.82 13.32", "Rh 1.34 7.81 13.45", "Rh 2.69 3.13 13.62", "Rh 2.69 5.79 14.33", "Rh 1.34 10.34 14.54", "Rh 2.69 14.89 14.58", "Rh 2.69 8.31 15.63", "Rh 1.34 3.91 15.64", "Rh 1.34 12.76 15.83", "Rh 2.69 17.15 16.06", "Rh 1.34 6.26 16.69", "Rh 2.69 10.68 16.84", "Rh 1.34 15.11 17.00", "Rh 2.69 4.21 17.84", "Rh 1.34 8.60 17.92", "Rh 2.69 13.01 18.10", "Rh 1.34 17.48 18.51", "Rh 2.69 6.54 19.01", "Rh 1.34 10.94 19.18", "Rh 2.69 15.36 19.31", "Rh 1.34 4.46 20.10", "Rh 2.69 8.87 20.24", "Rh 1.34 13.27 20.40", "Rh 2.69 17.77 20.90", "Rh 1.34 6.80 21.32", "Rh 2.69 11.21 21.49", "Rh 1.34 15.60 21.57", "Rh 2.69 4.70 22.41", "Rh 1.34 9.13 22.57", "Rh 2.69 13.56 22.72", "Rh 1.34 18.10 23.35", "Rh 2.69 7.06 23.58", "Rh 2.69 15.90 23.78", "Rh 1.34 11.50 23.79", "Rh 1.34 4.92 24.84", "Rh 2.69 9.47 24.88", "Rh 1.34 14.02 25.08", "Rh 1.34 16.68 25.79", "Rh 2.69 12.00 25.97", "Rh 2.69 7.00 26.09", "Rh 2.69 18.77 26.61", "Rh 1.34 9.07 27.11"]}, "notes_on_the_results": {"doubts": ["Few or none of the search's random starts led straight to this form, so a lower one may well exist.", "With all its atoms free, the cleaved cell's thin grains or its second boundary changed, and r²SCAN's work of separation was 3.86 J/m². So the half of it around that boundary was held, which can leave the work a few per cent high.", "On the final mesh the cleaved cell has a force of 0.6 eV/Å left, counting its held atoms.", "The grains are distorted even in their middles (an atom's neighbours lie up to 0.20 Å from their places), so the two boundaries interact. ", "Its other forms may differ from it only in their grains' thickness.", "In r²SCAN the cleaved cell is spin-polarised."]}, "run_times": ["search for the boundary's low forms, on the learned potential NEP89 (in LAMMPS) and the learned potential PET-MAD, 6 runs: 783 to 1,000 s each on 16 vCPUs (AMD EPYC, Intel Xeon).", "r²SCAN relaxation of the bulk, in our DFT code (1 atoms): 15 s on 16 vCPUs (AMD EPYC).", "r²SCAN relaxation of one form of the boundary, with single points of it and of the perfect crystal, in our DFT code, 4 runs (73 to 81 atoms): 304 to 409 s each on 16 vCPUs (AMD EPYC).", "r²SCAN single points of the bicrystal and the perfect crystal, in our DFT code, 2 runs (73 to 81 atoms): 4,954 to 6,148 s each on 16 vCPUs (AMD EPYC).", "search for the weakest cut, on the learned potential PET-MAD, 2 runs (81 atoms): 124 to 127 s each on 16 vCPUs (AMD EPYC).", "r²SCAN relaxation and single point of the cleaved cell, in our DFT code, 4 runs (81 atoms): 5,685 to 9,558 s each on 16 vCPUs (AMD EPYC, Intel Xeon).", "PBEsol relaxation of the bulk, in our DFT code (1 atoms): 12 s on 16 vCPUs (AMD EPYC).", "PBEsol single points of the bicrystal and the perfect crystal, in our DFT code (81 atoms): 3,191 s on 16 vCPUs (AMD EPYC).", "PBEsol single point of the cleaved cell, in our DFT code (81 atoms): 581 s on 16 vCPUs (Intel Xeon).", "RPBE relaxation of the bulk, in our DFT code (1 atoms): 13 s on 16 vCPUs (AMD EPYC).", "RPBE single points of the bicrystal and the perfect crystal, in our DFT code (81 atoms): 3,115 s on 16 vCPUs (AMD EPYC).", "RPBE single point of the cleaved cell, in our DFT code (81 atoms): 744 s on 16 vCPUs (AMD EPYC)."]}